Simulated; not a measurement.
{"material": "amorphous Ta₀.₉Al₀.₁O₂.₄ on monolayer WSe₂", "family": "amorphous insulators on monolayer channels", "design": {"channel": "WSe2", "host": "Ta", "guest": "Al", "share": 0.1, "nitrogen": 0}, "what": "one periodic stack of amorphous Ta₀.₉Al₀.₁O₂.₄ and monolayer WSe₂, with two interfaces", "formula": "Al3Ta31W12H8O86Se24", "method": "A stack is periodic, with one perfect trigonal prismatic sheet of 12 formula units between the two faces of a film of the insulator. The film was melted and quenched alone by the learned potential PET-MAD, with every mass set to 25 u, and four hydrogens on each face, which extra anions balance (two H₂O in an oxide). Restraints kept it within 21 Å, the anions apart, and each hydrogen on an anion near its face. That potential, with D3's dispersion, laid the sheet on the film and set the stack's height. Then r²SCAN+rVV10 relaxed its atoms for up to about eight steps at Γ, and r²SCAN at one other k-point lined up the sheet and the film's middle by the potentials at their atoms. The insulator's edges are medians over 6 cells of the glass alone, which PET-MAD quenched and r²SCAN relaxed. They are from PBE0 with 1/ε∞ of exact exchange, in one snapshot of PET-MAD's zero-point and 300 K vibrations. The sheet is cut from the 2H crystal, as r²SCAN+rVV10 relaxes that. Its edges are the free sheet's in HSE06, each moved as spin–orbit coupling moves r²SCAN's. The code is our DFT code, but for the crystal, the spin–orbit shifts and the glass's ε∞, which are VASP's.", "check_against_measurements": {"summary": "This method failed its check, against 20 barriers for holes by photoemission on MoS₂ and WS₂ of one or more layers. A change of insulator was 1.31 eV off (root mean square), where 0.5 was allowed and predicting no change gives 1.28. The values were 1.0 eV off, and the worst, one each of TiO₂ and ZnO, 2.5 eV. Three changes of channel on silica were 0.95 eV off, against 0.57. Six conduction edges by internal photoemission were from 0.4 eV too low to 1.4 eV too high. These figures are from before hydrogen was tethered to the anions in the melt. The channel's gap, which the barrier for electrons subtracts, is unchecked, as are the density, the permittivity and the bonds.", "properties": {}}, "caveats": ["The barriers rest on the dipoles of the film's faces, which the potential and the assumed amount of hydrogen set, and the standard errors leave that out. The potential feels no long-range field, and nothing keeps a film unpolarised. So a stack's barriers are for the film's middle, between faces whose own can differ by 2 eV. An insulator that is grown on a sheet may meet it quite differently, and its screening of the sheet's gap isn't included.", "A stack has a gap if r²SCAN gives it over 0.3 eV at its one k-point. The others are averaged in, and the mean is unsound if they are the majority.", "By our own rule, a cell is partly crystallised if its cations' strongest Bragg peak is over half a perfect crystal's. Glassy ones have 0.15 to 0.4 of it, and some lie between.", "The hybrid's gaps of these glasses can miss those of real films by about 2 eV either way. Silica's is 9.9 eV against a measured 8.9 (Afanas'ev and Stesmans, 2000).", "The quick quench leaves defects in some films, such as molecules of water, or silicon with under four anions."], "this_stack": {"electron_barrier_ev": 0.025, "hole_barrier_ev": 3.964, "r2scan_gap_at_one_k_point_ev": 1.349}, "mean_of_all_stacks": {"electron_barrier_ev": 0.254, "hole_barrier_ev": 3.731, "percent_with_a_gap": 100.0}, "partly_crystallised": false, "strongest_bragg_peak_of_the_cations": 0.189, "closest_pair_across_without_hydrogen": {"atoms": "Se–O", "angstrom": 3.0}, "hydrogens_on_no_anion": 0, "oxygens_with_two_or_more_hydrogens": 0, "quench_ps": 14.7, "structure_from_learned_potential": {"lattice_angstrom": [[11.424, 0.0, 0.0], [-5.712, 9.894, 0.0], [0.0, 0.0, 26.605]], "sites_fractional": [["W", 0.1314, 0.6496, 0.0677], ["Se", 0.7954, 0.316, 0.0066], ["Se", 0.7981, 0.3162, 0.1306], ["W", 0.2979, 0.982, 0.0676], ["Se", 0.9641, 0.6482, 0.0054], ["Se", 0.9651, 0.6502, 0.1303], ["W", 0.1298, 0.1477, 0.0667], ["Se", 0.7981, 0.816, 0.0045], ["Se", 0.7965, 0.8156, 0.129], ["W", 0.2981, 0.4828, 0.0667], ["Se", 0.9641, 0.1495, 0.0046], ["Se", 0.9642, 0.1485, 0.1296], ["W", 0.464, 0.816, 0.0671], ["Se", 0.1304, 0.4823, 0.0051], ["Se", 0.1319, 0.4821, 0.1292], ["W", 0.4645, 0.3155, 0.0674], ["Se", 0.1312, 0.9814, 0.0047], ["Se", 0.1307, 0.9823, 0.1297], ["W", 0.6305, 0.6493, 0.067], ["Se", 0.2979, 0.3152, 0.0046], ["Se", 0.296, 0.3145, 0.1286], ["W", 0.7976, 0.9826, 0.067], ["Se", 0.4644, 0.6497, 0.0043], ["Se", 0.4637, 0.649, 0.1293], ["W", 0.6301, 0.1489, 0.0682], ["Se", 0.2969, 0.8154, 0.005], ["Se", 0.2977, 0.8153, 0.1302], ["W", 0.797, 0.4828, 0.0684], ["Se", 0.4645, 0.149, 0.0051], ["Se", 0.4635, 0.1491, 0.1303], ["W", 0.9641, 0.8156, 0.0673], ["Se", 0.6314, 0.4823, 0.0051], ["Se", 0.6296, 0.4831, 0.13], ["W", 0.9634, 0.315, 0.0674], ["Se", 0.631, 0.9837, 0.0048], ["Se", 0.6308, 0.9816, 0.13], ["O", 0.0914, 0.9176, 0.3611], ["O", 0.401, 0.8606, 0.361], ["O", 0.0674, 0.617, 0.7407], ["O", 0.9134, 0.601, 0.4054], ["O", 0.644, 0.6007, 0.2773], ["Ta", 0.9042, 0.5636, 0.7002], ["Ta", 0.6175, 0.1574, 0.6357], ["Ta", 0.1627, 0.6816, 0.8014], ["O", 0.3192, 0.9963, 0.5624], ["Ta", 0.1218, 0.1762, 0.8297], ["O", 0.7356, 0.0821, 0.6344], ["O", 0.995, 0.5172, 0.649], ["Ta", 0.4485, 0.4474, 0.5122], ["O", 0.4955, 0.3573, 0.6712], ["O", 0.9549, 0.0653, 0.6072], ["O", 0.5005, 0.6299, 0.5136], ["O", 0.4466, 0.4912, 0.7406], ["O", 0.0777, 0.9896, 0.5326], ["O", 0.5838, 0.0601, 0.4695], ["O", 0.1955, 0.9048, 0.7042], ["O", 0.2673, 0.5662, 0.6776], ["O", 0.3365, 0.12, 0.462], ["Ta", 0.3196, 0.6146, 0.4869], ["O", 0.52, 0.7318, 0.7914], ["O", 0.2337, 0.2275, 0.7127], ["O", 0.78, 0.5859, 0.6559], ["O", 0.5716, 0.0909, 0.5707], ["O", 0.2034, 0.8266, 0.29], ["Ta", 0.968, 0.7968, 0.5488], ["O", 0.0504, 0.5469, 0.847], ["O", 0.5669, 0.85, 0.5933], ["Ta", 0.7672, 0.033, 0.7054], ["O", 0.8071, 0.913, 0.3094], ["Ta", 0.2546, 0.9406, 0.6343], ["O", 0.9303, 0.161, 0.8324], ["Ta", 0.4187, 0.7221, 0.6305], ["O", 0.4017, 0.8017, 0.5126], ["O", 0.8102, 0.7948, 0.5712], ["O", 0.0051, 0.9685, 0.6965], ["O", 0.8191, 0.7323, 0.3635], ["O", 0.4816, 0.7863, 0.6981], ["Ta", 0.8204, 0.7324, 0.2931], ["O", 0.5131, 0.6108, 0.6379], ["O", 0.787, 0.1143, 0.4104], ["O", 0.981, 0.1404, 0.3487], ["Ta", 0.4555, 0.4957, 0.3007], ["O", 0.5849, 0.4694, 0.5657], ["O", 0.3828, 0.6525, 0.4233], ["Ta", 0.4259, 0.2479, 0.4005], ["O", 0.311, 0.27, 0.8041], ["O", 0.0803, 0.8124, 0.6039], ["O", 0.8924, 0.3809, 0.4198], ["O", 0.4159, 0.4555, 0.2302], ["O", 0.9285, 0.3235, 0.9152], ["Ta", 0.5415, 0.8988, 0.8156], ["O", 0.9153, 0.8626, 0.2389], ["O", 0.2775, 0.5867, 0.5814], ["O", 0.7583, 0.315, 0.5063], ["O", 0.1211, 0.8201, 0.8042], ["O", 0.3382, 0.2731, 0.5492], ["O", 0.0922, 0.5771, 0.3375], ["O", 0.9224, 0.6523, 0.2827], ["O", 0.2507, 0.5708, 0.7806], ["Ta", 0.1004, 0.1404, 0.6638], ["O", 0.9999, 0.4023, 0.5666], ["Ta", 0.9753, 0.7915, 0.4082], ["O", 0.9856, 0.7771, 0.4809], ["O", 0.8929, 0.5948, 0.5519], ["O", 0.2042, 0.0835, 0.6274], ["O", 0.0911, 0.577, 0.2285], ["Ta", 0.9539, 0.3491, 0.8516], ["Ta", 0.0535, 0.5552, 0.4063], ["O", 0.4406, 0.0833, 0.6565], ["Ta", 0.0537, 0.8853, 0.7475], ["O", 0.2512, 0.2444, 0.4015], ["O", 0.2543, 0.3735, 0.3073], ["O", 0.1376, 0.3652, 0.8353], ["Ta", 0.2604, 0.8989, 0.3533], ["O", 0.7879, 0.4088, 0.7319], ["O", 0.91, 0.9274, 0.4266], ["Ta", 0.5638, 0.9592, 0.5252], ["O", 0.3197, 0.8147, 0.6299], ["Ta", 0.5979, 0.5088, 0.6336], ["O", 0.6408, 0.8492, 0.3876], ["Ta", 0.4003, 0.6216, 0.7393], ["Al", 0.4036, 0.3212, 0.7321], ["Al", 0.0784, 0.6534, 0.2826], ["O", 0.2761, 0.4289, 0.4959], ["Ta", 0.7306, 0.2318, 0.4378], ["Ta", 0.8487, 0.4196, 0.5608], ["Ta", 0.781, 0.9362, 0.5958], ["O", 0.144, 0.5863, 0.4722], ["O", 0.1453, 0.1418, 0.8906], ["O", 0.1542, 0.773, 0.4071], ["O", 0.3499, 0.8111, 0.8207], ["O", 0.0483, 0.0095, 0.7954], ["O", 0.4503, 0.6426, 0.3246], ["O", 0.945, 0.1536, 0.7088], ["O", 0.5209, 0.2846, 0.7643], ["O", 0.4976, 0.3963, 0.4541], ["O", 0.722, 0.3404, 0.6161], ["O", 0.48, 0.384, 0.3476], ["O", 0.7489, 0.8854, 0.6682], ["O", 0.7072, 0.9799, 0.7725], ["O", 0.3637, 0.0925, 0.359], ["O", 0.6047, 0.2576, 0.4041], ["O", 0.1232, 0.4168, 0.3979], ["O", 0.546, 0.0679, 0.8009], ["Al", 0.4699, 0.7582, 0.3725], ["Ta", 0.1459, 0.2928, 0.3639], ["Ta", 0.6508, 0.2383, 0.77], ["O", 0.6185, 0.9244, 0.8789], ["O", 0.1258, 0.3145, 0.6353], ["Ta", 0.2659, 0.0985, 0.5259], ["O", 0.9062, 0.7139, 0.7373], ["O", 0.7419, 0.9864, 0.5302], ["O", 0.6721, 0.1508, 0.7102], ["O", 0.7828, 0.3059, 0.8228], ["Ta", 0.8209, 0.9797, 0.3826], ["Ta", 0.1313, 0.4733, 0.6241], ["H", 0.8702, 0.9814, 0.2866], ["H", 0.0996, 0.4987, 0.234], ["H", 0.3218, 0.3975, 0.2225], ["H", 0.9834, 0.853, 0.2212], ["H", 0.846, 0.0767, 0.829], ["H", 0.3802, 0.2869, 0.8283], ["H", 0.6141, 0.9439, 0.9141], ["H", 0.1998, 0.447, 0.815]]}, "structure_after_r2scan": {"lattice_angstrom": [[11.424, 0.0, 0.0], [-5.712, 9.894, 0.0], [0.0, 0.0, 26.605]], "sites_fractional": [["W", 0.0896, 0.6313, 0.0646], ["Se", 0.7557, 0.298, 0.0016], ["Se", 0.7562, 0.2976, 0.1271], ["W", 0.2567, 0.9638, 0.0641], ["Se", 0.9229, 0.6306, 0.0015], ["Se", 0.9228, 0.6307, 0.1275], ["W", 0.0888, 0.1304, 0.0642], ["Se", 0.7561, 0.7969, 0.0012], ["Se", 0.7546, 0.7963, 0.1268], ["W", 0.2566, 0.4645, 0.0643], ["Se", 0.9232, 0.1303, 0.0013], ["Se", 0.9224, 0.1303, 0.1271], ["W", 0.4215, 0.7964, 0.064], ["Se", 0.0901, 0.4649, 0.0019], ["Se", 0.0891, 0.4633, 0.1266], ["W", 0.4227, 0.2973, 0.0643], ["Se", 0.0889, 0.9634, 0.0016], ["Se", 0.0898, 0.9635, 0.1267], ["W", 0.5887, 0.6305, 0.064], ["Se", 0.2557, 0.2973, 0.0016], ["Se", 0.2557, 0.2971, 0.1268], ["W", 0.7571, 0.9638, 0.0642], ["Se", 0.4222, 0.6303, 0.0011], ["Se", 0.4227, 0.6314, 0.127], ["W", 0.5891, 0.1321, 0.0643], ["Se", 0.2553, 0.7969, 0.0011], ["Se", 0.2564, 0.7975, 0.1272], ["W", 0.7563, 0.4644, 0.0644], ["Se", 0.4224, 0.1311, 0.0013], ["Se", 0.4226, 0.1307, 0.1272], ["W", 0.9218, 0.7963, 0.0643], ["Se", 0.5894, 0.4638, 0.0015], ["Se", 0.5896, 0.4644, 0.127], ["W", 0.9223, 0.2965, 0.064], ["Se", 0.5896, 0.9645, 0.0021], ["Se", 0.5891, 0.9639, 0.1265], ["O", 0.1311, 0.9548, 0.3744], ["O", 0.4253, 0.8793, 0.3654], ["O", 0.0687, 0.6009, 0.7414], ["O", 0.927, 0.6249, 0.3981], ["O", 0.66, 0.6143, 0.2819], ["Ta", 0.9098, 0.5576, 0.7001], ["Ta", 0.629, 0.1539, 0.6359], ["Ta", 0.1728, 0.671, 0.8009], ["O", 0.3334, 0.013, 0.5631], ["Ta", 0.1329, 0.1721, 0.8289], ["O", 0.7429, 0.0729, 0.635], ["O", 0.0014, 0.5173, 0.6465], ["Ta", 0.4544, 0.4545, 0.514], ["O", 0.4961, 0.3539, 0.6755], ["O", 0.9703, 0.0713, 0.6089], ["O", 0.5077, 0.6367, 0.514], ["O", 0.455, 0.4883, 0.7455], ["O", 0.0851, 0.9888, 0.5336], ["O", 0.6008, 0.0642, 0.4706], ["O", 0.21, 0.9054, 0.7036], ["O", 0.2778, 0.5842, 0.6788], ["O", 0.3473, 0.1265, 0.462], ["Ta", 0.323, 0.6197, 0.4864], ["O", 0.5341, 0.7331, 0.7897], ["O", 0.238, 0.2241, 0.7182], ["O", 0.7812, 0.5789, 0.6575], ["O", 0.5793, 0.0809, 0.572], ["O", 0.223, 0.8517, 0.296], ["Ta", 0.9821, 0.7961, 0.5497], ["O", 0.0629, 0.5418, 0.8478], ["O", 0.5819, 0.8409, 0.5913], ["Ta", 0.7667, 0.0177, 0.7059], ["O", 0.7908, 0.9244, 0.3086], ["Ta", 0.2703, 0.9539, 0.6338], ["O", 0.9452, 0.1622, 0.825], ["Ta", 0.4319, 0.7333, 0.6311], ["O", 0.4087, 0.806, 0.5132], ["O", 0.8244, 0.7952, 0.5718], ["O", 0.0151, 0.9649, 0.6973], ["O", 0.8566, 0.7956, 0.3613], ["O", 0.5009, 0.8029, 0.6982], ["Ta", 0.8323, 0.7617, 0.2903], ["O", 0.5148, 0.6109, 0.651], ["O", 0.8066, 0.1224, 0.41], ["O", 0.0013, 0.1341, 0.3532], ["Ta", 0.4685, 0.5069, 0.3022], ["O", 0.5784, 0.4724, 0.5714], ["O", 0.3879, 0.6589, 0.4233], ["Ta", 0.4458, 0.2653, 0.4027], ["O", 0.326, 0.2669, 0.807], ["O", 0.0982, 0.8159, 0.6039], ["O", 0.8988, 0.3984, 0.4193], ["O", 0.4301, 0.4669, 0.2323], ["O", 0.9276, 0.3053, 0.9128], ["Ta", 0.5497, 0.894, 0.8185], ["O", 0.904, 0.8819, 0.2338], ["O", 0.2945, 0.5911, 0.5837], ["O", 0.783, 0.313, 0.5087], ["O", 0.134, 0.8116, 0.8021], ["O", 0.335, 0.2777, 0.5491], ["O", 0.1016, 0.5906, 0.3352], ["O", 0.9452, 0.6932, 0.284], ["O", 0.2682, 0.5729, 0.7772], ["Ta", 0.1062, 0.1404, 0.6679], ["O", 0.0255, 0.4077, 0.5665], ["Ta", 0.9981, 0.8134, 0.4113], ["O", 0.0069, 0.776, 0.4824], ["O", 0.9032, 0.5929, 0.5535], ["O", 0.2149, 0.091, 0.6302], ["O", 0.1098, 0.6183, 0.2267], ["Ta", 0.9647, 0.3429, 0.8506], ["Ta", 0.0628, 0.5685, 0.4035], ["O", 0.454, 0.0945, 0.6568], ["Ta", 0.0675, 0.8807, 0.7474], ["O", 0.2733, 0.2676, 0.406], ["O", 0.2694, 0.3801, 0.3115], ["O", 0.1536, 0.3639, 0.838], ["Ta", 0.2865, 0.92, 0.3583], ["O", 0.7916, 0.3989, 0.7291], ["O", 0.924, 0.935, 0.4358], ["Ta", 0.5781, 0.9576, 0.5243], ["O", 0.3436, 0.8325, 0.6276], ["Ta", 0.5971, 0.5075, 0.6395], ["O", 0.6538, 0.854, 0.3962], ["Ta", 0.4205, 0.6258, 0.7368], ["Al", 0.4094, 0.3173, 0.7379], ["Al", 0.0951, 0.6821, 0.283], ["O", 0.2826, 0.4357, 0.4951], ["Ta", 0.7494, 0.2377, 0.4387], ["Ta", 0.871, 0.4214, 0.5629], ["Ta", 0.798, 0.9387, 0.5956], ["O", 0.1476, 0.5902, 0.4717], ["O", 0.1456, 0.1345, 0.8902], ["O", 0.1722, 0.7809, 0.4082], ["O", 0.3594, 0.8038, 0.8217], ["O", 0.0646, 0.0041, 0.7953], ["O", 0.4654, 0.6553, 0.3265], ["O", 0.9439, 0.142, 0.7098], ["O", 0.5316, 0.2809, 0.7665], ["O", 0.5174, 0.4086, 0.4582], ["O", 0.7373, 0.3351, 0.6158], ["O", 0.4988, 0.3996, 0.3504], ["O", 0.7612, 0.8776, 0.6673], ["O", 0.7201, 0.9777, 0.7752], ["O", 0.3906, 0.115, 0.3595], ["O", 0.6189, 0.2657, 0.4094], ["O", 0.1263, 0.4248, 0.3954], ["O", 0.5549, 0.0617, 0.802], ["Al", 0.4872, 0.7697, 0.3752], ["Ta", 0.1576, 0.2985, 0.3667], ["Ta", 0.6587, 0.2308, 0.77], ["O", 0.6161, 0.9094, 0.8826], ["O", 0.1368, 0.3211, 0.6432], ["Ta", 0.272, 0.1057, 0.5249], ["O", 0.9177, 0.71, 0.7366], ["O", 0.7596, 0.9918, 0.5312], ["O", 0.6749, 0.1384, 0.7105], ["O", 0.7954, 0.3025, 0.8199], ["Ta", 0.836, 0.9759, 0.3853], ["Ta", 0.1454, 0.4786, 0.6263], ["H", 0.834, 0.997, 0.2847], ["H", 0.1365, 0.5512, 0.2272], ["H", 0.3406, 0.3995, 0.2218], ["H", 0.9666, 0.8766, 0.2107], ["H", 0.863, 0.0857, 0.8106], ["H", 0.3919, 0.2832, 0.8328], ["H", 0.607, 0.9293, 0.9178], ["H", 0.2188, 0.4434, 0.8184]]}, "definitions": "The barrier for holes is the channel's valence edge less the insulator's, and that for electrons is the insulator's conduction edge less the channel's. By our own rule, the glass's valence edge passes over one filled level for every 20 anions, which in oxides usually puts it 0.2 to 0.7 eV under the highest, and with nitrogen can put it further. Its conduction edge passes over up to as many empty levels that are spread over fewer than ten atoms.", "run_times": ["r²SCAN and HSE06 on the channel in our DFT code, 2 runs (3 to 12 atoms): 24 to 45 s each on 16 vCPUs (AMD EPYC, Intel Xeon).", "melt, quench and vibrations of the glass with PET-MAD, 6 runs (102 atoms): 797 to 1,451 s each on 4 vCPUs (AMD EPYC, Intel Xeon).", "r²SCAN relaxation of the glass in our DFT code, 6 runs (102 atoms): 92 to 294 s each on 16 vCPUs (AMD EPYC).", "levels of the glass in our DFT code, once with HSE06 and twice with dielectric-dependent PBE0, 6 runs (102 atoms): 207 to 438 s each on 16 vCPUs (AMD EPYC, Intel Xeon).", "melt and quench of the film with PET-MAD, 16 runs (128 atoms): 969 to 3,145 s each on 4 vCPUs (AMD EPYC, Intel Xeon).", "relaxation of the sheet on the film with PET-MAD and D3, 16 runs (164 atoms): 273 to 1,157 s each on 4 vCPUs (AMD EPYC, Intel Xeon).", "r²SCAN+rVV10 relaxation of the stack in our DFT code, 16 runs (164 atoms): 77 to 345 s each on 16 vCPUs (AMD EPYC, Intel Xeon)."]}